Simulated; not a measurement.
{"formula": "Sc6SiAs2Te3", "space_group": "C2/m", "property": "orbital make-up of the electronic states", "method": {"name": "r²SCAN, with Löwdin's projections of the states", "program": "our DFT code", "known_error": "In our tests on 61 crystals, our DFT code and VASP agreed within 0.05 eV on a centre and 1 point on a share nine times in ten, but another choice of orbitals often changes a share by 10 to 60% of itself, and typically moves a centre by 0.1 eV, or by 0.3 for an early metal's d and 0.7 for a metal's p."}, "notes": ["Our DFT code projects the states on free atoms' orbitals, made orthogonal by Löwdin's method, and our own script averages over energy, so counts and shares are approximate.", "A shell's centre is the mean energy of the middle 80% of its filled states, over all its element's atoms, and its marks are the means around their 10% and 90% points. Its count includes its share of the bonds, so a formally empty shell has one too.", "Energies are from the Fermi level, and states are counted down to −17 eV. A shell may have gaps between its marks, so its centre is a mean and needn't be a level. Weight in a distant band can pull a mark far out, and the centre too.", "Densities of states are of both spins, and are converged to about 5%, except beside narrow peaks and in dips. Those at the Fermi level are averaged over about 0.1 eV, so beside a steep edge they take in its tail.", "The rest of the states lies in shells that aren't named, such as most elements' outer s, or in no orbital, as between the atoms. Most metals' empty p shells aren't projected on, so their neighbours' counts and shares take in part of that weight.", "The d shell of Sc is wide enough to take in part of the neighbours' states, so its weight in the filled states and at the Fermi level can be too high.", "These states are calculated without spin–orbit coupling, which would split Te 5p."], "values": {"filled_shells": {"Sc 3d": {"electrons_per_atom": 1.8, "centre_eV": -2.78, "lower_mark_eV": null, "upper_mark_eV": -0.5}, "Si 3p": {"electrons_per_atom": 3.4, "centre_eV": -2.13, "lower_mark_eV": -4.2, "upper_mark_eV": -1.4}, "As 4s": {"electrons_per_atom": 1.6, "centre_eV": -11.45, "lower_mark_eV": -11.8, "upper_mark_eV": -10.7}, "As 4p": {"electrons_per_atom": 4.1, "centre_eV": -3.36, "lower_mark_eV": -5.0, "upper_mark_eV": -2.3}, "Te 5s": {"electrons_per_atom": 1.7, "centre_eV": -12.3, "lower_mark_eV": -12.9, "upper_mark_eV": -11.2}, "Te 5p": {"electrons_per_atom": 4.7, "centre_eV": -3.92, "lower_mark_eV": -5.4, "upper_mark_eV": -2.3}}, "states_at_the_fermi_level_per_eV_per_atom": 0.4, "mean_states_per_eV_per_atom_in_ranges_from_the_fermi_level": {"−1.5 to 0 eV": 0.19, "−0.3 to 0 eV": 0.32, "0 to 0.3 eV": 0.44, "0 to 1.5 eV": 0.82}, "shares_at_the_fermi_level_percent": {"Sc 3d": 86, "Te 5p": 4, "As 4p": 2, "Si 3p": 1, "the rest": 6}, "states_at_the_fermi_level_per_eV_per_atom_of_its_element": {"Sc 3d": 0.68, "Si 3p": 0.071, "As 4s": 0.003, "As 4p": 0.048, "Te 5s": 0.002, "Te 5p": 0.07}}, "structure": {"cell": {"a": 17.632, "b": 3.983, "c": 8.116, "beta": 104.64}, "sites": [["Sc", "4i", 0.1563, 0, 0.099], ["Sc", "4i", 0.174, 0, 0.5643], ["Sc", "4i", 0.4939, 0, 0.7728], ["Si", "2a", 0, 0, 0], ["As", "4i", 0.3332, 0, 0.6662], ["Te", "2c", 0, 0, 0.5], ["Te", "4i", 0.3319, 0, 0.1673]], "relaxed_in": "r²SCAN", "starting_structure": "a calculated one from the Alexandria database"}, "ground_state": {"method": "r²SCAN", "program": "our DFT code", "energy_above_hull_meV_per_atom": 25, "magnetic_order": "none"}, "notes_on_the_results": {"notes": ["Part of Sc 3d lies far down, among the s bands, which pull its lower mark down to −7.2 eV, so that isn't given as a value.", "Within 1.5 eV of the Fermi level the density of states, per eV and atom and averaged over about 0.1 eV, is highest (1.76) at the upper end of that range. Within 1.5 eV of the Fermi level it is lowest (0.096) at −0.85 eV."]}, "run_times": {"this_property": ["Our DFT code, r²SCAN single point with density of states (12 atoms, 405 k-points, 2,601-point k-mesh for the density of states): 91 s on 16 vCPUs (AMD EPYC)."]}}